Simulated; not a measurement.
{"series": "Bi adatoms at steps of Zr", "what_changes": "the step", "about": "These values are gathered from the members' own records, and the series may have further members that aren't given here. A pair of members is compared in the methods that have both. The methods disagree on it if two put it in opposite orders, each by more than any stated margin, and it's otherwise too close to tell if one is within that margin. Signs are counted likewise. A percentage is null where the mean size is within the margin. Agreement between methods doesn't show that they're right.", "quantities": [{"quantity": "barrier for hopping along the step's foot, in eV", "methods_and_checks": ["Plane-wave PAW in the DFT code. Sites and paths were searched on a learned potential that was corrected to each member's first method, and were converged in every semilocal one, while any hybrid's values are single points. The steps lie only four to six rows apart, and wider terraces weren't tried. That, the slab's thinness and its k-mesh can each move a small value by a large part of itself. A barrier for hopping is the highest saddle on the lowest route that was found from the adatom's lowest site to a copy of it, less that site's energy. Against 5 measured barriers along steps, r²SCAN+rVV10's median error is 35% (0.27 eV), and against 10 measured Ehrlich–Schwoebel barriers it is 0.15 eV (120% of their mean size), with 0.68 eV the worst. PBEsol's are 39% and 136%, and RPBE's 30% and 98%. Always guessing the median measured value would err by 18% and 0.05 eV (44%), so both miss our marks. It was noticed afterwards that one measured descent probably counts from a trap at the step's brink. Counted so, r²SCAN+rVV10's median error falls to 0.10 eV (85%), which still misses. Real steps have kinks, at which descent can be easier."], "members": [{"member": "a B step (with a triangular microfacet) of Zr(0001)", "note": "Its own record lists a doubt.", "PBEsol": 0.268, "r²SCAN+rVV10": 0.353, "RPBE": 0.248}, {"member": "an A step (with a square microfacet) of Zr(0001)", "note": "Its own record lists a doubt.", "PBEsol": 0.223, "r²SCAN+rVV10": 0.188, "RPBE": 0.214}], "agreement": {"margin": 0.02, "all methods": {"on_each_member's_sign": {"agree": 2, "disagree": 0}, "on_each_pair's_order": {"agree": 1, "disagree": 0}}, "r²SCAN+rVV10 against PBEsol": {"on_each_member's_sign": {"agree": 2, "disagree": 0}, "on_each_pair's_order": {"agree": 1, "disagree": 0}, "mean_difference": 0.025, "mean_absolute_difference_as_percent_of_the_mean_size": 24.4, "mean_absolute_difference_in_changes_between_members_as_percent_of_their_mean_size": 266.7}, "RPBE against PBEsol": {"on_each_member's_sign": {"agree": 2, "disagree": 0}, "on_each_pair's_order": {"agree": 1, "disagree": 0}, "mean_difference": -0.0145, "mean_absolute_difference_as_percent_of_the_mean_size": 5.9, "mean_absolute_difference_in_changes_between_members_as_percent_of_their_mean_size": 24.4}}}, {"quantity": "Ehrlich–Schwoebel barrier, by a hop, in eV", "methods_and_checks": ["Plane-wave PAW in the DFT code. Sites and paths were searched on a learned potential that was corrected to each member's first method, and were converged in every semilocal one, while any hybrid's values are single points. The steps lie only four to six rows apart, and wider terraces weren't tried. That, the slab's thinness and its k-mesh can each move a small value by a large part of itself. An Ehrlich–Schwoebel barrier is the descent's saddle less that of the terrace's hop. Against 5 measured barriers along steps, r²SCAN+rVV10's median error is 35% (0.27 eV), and against 10 measured Ehrlich–Schwoebel barriers it is 0.15 eV (120% of their mean size), with 0.68 eV the worst. PBEsol's are 39% and 136%, and RPBE's 30% and 98%. Always guessing the median measured value would err by 18% and 0.05 eV (44%), so both miss our marks. It was noticed afterwards that one measured descent probably counts from a trap at the step's brink. Counted so, r²SCAN+rVV10's median error falls to 0.10 eV (85%), which still misses. Real steps have kinks, at which descent can be easier."], "members": [{"member": "a B step (with a triangular microfacet) of Zr(0001)", "note": "Its own record lists a doubt.", "PBEsol": 0.874, "r²SCAN+rVV10": 0.803, "RPBE": 0.714}, {"member": "an A step (with a square microfacet) of Zr(0001)", "note": "Its own record lists a doubt.", "PBEsol": 0.927, "r²SCAN+rVV10": 0.909, "RPBE": 0.813}], "agreement": {"margin": 0.02, "all methods": {"on_each_member's_sign": {"agree": 2, "disagree": 0}, "on_each_pair's_order": {"agree": 1, "disagree": 0}}, "r²SCAN+rVV10 against PBEsol": {"on_each_member's_sign": {"agree": 2, "disagree": 0}, "on_each_pair's_order": {"agree": 1, "disagree": 0}, "mean_difference": -0.0445, "mean_absolute_difference_as_percent_of_the_mean_size": 4.9, "mean_absolute_difference_in_changes_between_members_as_percent_of_their_mean_size": 100.0}, "RPBE against PBEsol": {"on_each_member's_sign": {"agree": 2, "disagree": 0}, "on_each_pair's_order": {"agree": 1, "disagree": 0}, "mean_difference": -0.137, "mean_absolute_difference_as_percent_of_the_mean_size": 15.2, "mean_absolute_difference_in_changes_between_members_as_percent_of_their_mean_size": 86.8}}}, {"quantity": "Ehrlich–Schwoebel barrier, by exchange, in eV", "methods_and_checks": ["Plane-wave PAW in the DFT code. Sites and paths were searched on a learned potential that was corrected to each member's first method, and were converged in every semilocal one, while any hybrid's values are single points. The steps lie only four to six rows apart, and wider terraces weren't tried. That, the slab's thinness and its k-mesh can each move a small value by a large part of itself. An Ehrlich–Schwoebel barrier is the descent's saddle less that of the terrace's hop. Against 5 measured barriers along steps, r²SCAN+rVV10's median error is 35% (0.27 eV), and against 10 measured Ehrlich–Schwoebel barriers it is 0.15 eV (120% of their mean size), with 0.68 eV the worst. PBEsol's are 39% and 136%, and RPBE's 30% and 98%. Always guessing the median measured value would err by 18% and 0.05 eV (44%), so both miss our marks. It was noticed afterwards that one measured descent probably counts from a trap at the step's brink. Counted so, r²SCAN+rVV10's median error falls to 0.10 eV (85%), which still misses. Real steps have kinks, at which descent can be easier."], "members": [{"member": "a B step (with a triangular microfacet) of Zr(0001)", "note": "Its own record lists a doubt.", "PBEsol": 0.082, "r²SCAN+rVV10": 0.099, "RPBE": 0.098}, {"member": "an A step (with a square microfacet) of Zr(0001)", "note": "Its own record lists a doubt.", "PBEsol": 0.011, "r²SCAN+rVV10": 0.131, "RPBE": 0.252}], "agreement": {"margin": 0.02, "all methods": {"on_each_member's_sign": {"agree": 1, "disagree": 0, "too_close_to_tell": 1}, "on_each_pair's_order": {"agree": 0, "disagree": 1}}, "r²SCAN+rVV10 against PBEsol": {"on_each_member's_sign": {"agree": 1, "disagree": 0, "too_close_to_tell": 1}, "on_each_pair's_order": {"agree": 0, "disagree": 1}, "mean_difference": 0.0685, "mean_absolute_difference_as_percent_of_the_mean_size": 147.3, "mean_absolute_difference_in_changes_between_members_as_percent_of_their_mean_size": 145.1}, "RPBE against PBEsol": {"on_each_member's_sign": {"agree": 1, "disagree": 0, "too_close_to_tell": 1}, "on_each_pair's_order": {"agree": 0, "disagree": 1}, "mean_difference": 0.129, "mean_absolute_difference_as_percent_of_the_mean_size": 276.3, "mean_absolute_difference_in_changes_between_members_as_percent_of_their_mean_size": 316.9}}}, {"quantity": "energy at the step's foot, from the terrace, in eV", "methods_and_checks": ["Plane-wave PAW in the DFT code. Sites and paths were searched on a learned potential that was corrected to each member's first method, and were converged in every semilocal one, while any hybrid's values are single points. The steps lie only four to six rows apart, and wider terraces weren't tried. That, the slab's thinness and its k-mesh can each move a small value by a large part of itself. It is negative where the step's foot binds the adatom more strongly than the terrace does. It wasn't checked against measurements."], "members": [{"member": "a B step (with a triangular microfacet) of Zr(0001)", "note": "Its own record lists a doubt.", "PBEsol": -0.642, "r²SCAN+rVV10": -0.726, "RPBE": -0.519}, {"member": "an A step (with a square microfacet) of Zr(0001)", "note": "Its own record lists a doubt.", "PBEsol": -0.622, "r²SCAN+rVV10": -0.643, "RPBE": -0.531}], "agreement": {"margin": 0.02, "all methods": {"on_each_member's_sign": {"agree": 2, "disagree": 0}, "on_each_pair's_order": {"agree": 0, "disagree": 0, "too_close_to_tell": 1}}, "r²SCAN+rVV10 against PBEsol": {"on_each_member's_sign": {"agree": 2, "disagree": 0}, "on_each_pair's_order": {"agree": 0, "disagree": 0, "too_close_to_tell": 1}, "mean_difference": -0.0525, "mean_absolute_difference_as_percent_of_the_mean_size": 8.3, "mean_absolute_difference_in_changes_between_members_as_percent_of_their_mean_size": 315.0}, "RPBE against PBEsol": {"on_each_member's_sign": {"agree": 2, "disagree": 0}, "on_each_pair's_order": {"agree": 0, "disagree": 0, "too_close_to_tell": 1}, "mean_difference": 0.107, "mean_absolute_difference_as_percent_of_the_mean_size": 16.9, "mean_absolute_difference_in_changes_between_members_as_percent_of_their_mean_size": 160.0}}}, {"quantity": "adsorption energy at the step's foot, in eV", "methods_and_checks": ["Plane-wave PAW in the DFT code. Sites and paths were searched on a learned potential that was corrected to each member's first method, and were converged in every semilocal one, while any hybrid's values are single points. The steps lie only four to six rows apart, and wider terraces weren't tried. That, the slab's thinness and its k-mesh can each move a small value by a large part of itself. An adsorption energy is from the clean slab and the free atom, and is negative where the atom binds. Against 26 measured adsorption energies of metal atoms, nearly all on metals, r²SCAN+rVV10's median error is 26% (0.53 eV; always guessing the measured median gives 15%), and it binds too strongly in 21. That misses our mark of 10%."], "members": [{"member": "a B step (with a triangular microfacet) of Zr(0001)", "note": "Its own record lists a doubt.", "PBEsol": -5.013, "r²SCAN+rVV10": -4.866, "RPBE": -4.123}, {"member": "an A step (with a square microfacet) of Zr(0001)", "note": "Its own record lists a doubt.", "PBEsol": -5.018, "r²SCAN+rVV10": -4.794, "RPBE": -4.12}], "agreement": {"margin": 0.02, "all methods": {"on_each_member's_sign": {"agree": 2, "disagree": 0}, "on_each_pair's_order": {"agree": 0, "disagree": 0, "too_close_to_tell": 1}}, "r²SCAN+rVV10 against PBEsol": {"on_each_member's_sign": {"agree": 2, "disagree": 0}, "on_each_pair's_order": {"agree": 0, "disagree": 0, "too_close_to_tell": 1}, "mean_difference": 0.186, "mean_absolute_difference_as_percent_of_the_mean_size": 3.7, "mean_absolute_difference_in_changes_between_members_as_percent_of_their_mean_size": null}, "RPBE against PBEsol": {"on_each_member's_sign": {"agree": 2, "disagree": 0}, "on_each_pair's_order": {"agree": 0, "disagree": 0, "too_close_to_tell": 1}, "mean_difference": 0.894, "mean_absolute_difference_as_percent_of_the_mean_size": 17.8, "mean_absolute_difference_in_changes_between_members_as_percent_of_their_mean_size": null}}}]}